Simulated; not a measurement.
{"formula": "Ra2ZnPuO6", "space_group": "Immm", "property": "magnetic ground state among collinear orders", "method": {"name": "r²SCAN+U (U = 1 eV on Pu)", "program": "dft", "known_error": "Our tests don't give its error for the magnetic order of a compound of Np or Pu, and it can choose the wrong order, or give one to a crystal that really has none."}, "notes": ["The moments are spins alone, and a site's is that within a sphere whose radius is about 0.4 of its atom's shortest bond.", "A label such as O2 counts that element's sites, in the structure's order.", "The values with spin–orbit coupling rest on a further run, with no atom moved and the spins started along c. All the others leave it out. A small change in an actinide's spin doesn't show that the coupling matters little.", "Nearly all the compounds of Ra from which the hull is built are copies of like elements' compounds, so a missing competing phase is likelier than usual.", "The moments on plutonium are the spins alone, without the orbital moment, which opposes the spin and is usually as large or larger. The real moments on plutonium, and their order, may be quite different, or they may vanish.", "With spin–orbit coupling a gap in r²SCAN+U is usually too narrow, so it needn't be nearer the real one than the gap without."], "caution": "Some of these results are doubtful; see the notes after them.", "structure": {"cell": {"a": 6.044, "b": 6.085, "c": 8.319}, "sites": [["Ra", "4i", 0, 0, 0.2491], ["Zn", "2b", 0, 0.5, 0.5], ["Pu", "2d", 0.5, 0, 0.5], ["O", "4j", 0.5, 0, 0.2386], ["O", "8n", 0.2357, 0.2627, 0]], "relaxed_in": "r²SCAN+U (U = 1 eV on Pu)", "starting_structure": "a guess, made by putting other elements into another crystal's structure, with its cell estimated from like compounds, by learned potentials and a fit to DFT's volumes"}, "values": {"magnetic_order": "antiferromagnetic", "kind_of_order_is_decided_in_this_method": true, "net_moment_μB_per_formula_unit": 0.0, "site_moments_μB": {"Pu": [2.13, -2.13], "O2": [0.1, -0.1]}, "with_spin_orbit": {"sizes_of_spin_moments_μB": {"Pu": 1.9}}, "without_it_on_the_same_k_points": {"sizes_of_spin_moments_μB": {"Pu": 2.13}}, "list_of_orders_from_another_structure_or_filling": [{"order": "the ground state's order (spins opposed in 2/3 of the Pu–Pu pairs at 5.97 Å and 2/3 at 5.99 Å)", "energy_meV_per_magnetic_atom": -9.4}, {"order": "spins opposed in 2/3 of the Pu–Pu pairs at 5.97 Å and 1/3 at 5.99 Å", "energy_meV_per_magnetic_atom": -7.7}, {"order": "spins opposed in none of the Pu–Pu pairs at 5.97 Å and all at 5.99 Å", "energy_meV_per_magnetic_atom": -6.1}, {"order": "parallel spins", "energy_meV_per_magnetic_atom": 0}]}, "ground_state": {"method": "r²SCAN+U", "program": "dft", "energy_above_hull_meV_per_atom": 0}, "notes_on_the_results": {"notes": ["By their coarse meshes of k-points, the list's energies can be several meV off.", "The runs in the list of orders had another structure, spin state or filling of the orbitals than the ground state, so their energies don't measure the coupling of its spins.", "The crystal's structure is within 0.1 Å of space group I4/mmm.", "The crystal's relaxation began in space group Fm-3m with 10 atoms in the primitive cell, and didn't keep that symmetry.", "Spins are opposed in all of the Pu–Pu pairs at 5.97 Å and in none at 6.04 Å. The spins form alternating (001) layers, 4.2 Å apart. In the usual cubic axes of the undistorted crystal, they are (100) layers.", "This is the lowest state found from five collinear starts. The list's distances and energies, per Pu, are from rougher runs with fewer k-points, on the structure to which parallel spins first relaxed. With the two compared states relaxed and with the full k-points, this state lies 3.9 meV per Pu below parallel spins. The list leaves out the state without moments, which lies at +412.", "Parallel spins gain 29 meV per Pu by a distortion that changes the crystal's symmetry, to which an opposed order led, and the comparison allows for that. Much of that gain may come from another filling of the f orbitals, and not from the atoms' moves.", "The electrons with a U may settle in several states, and this is the lowest that a search found in this cell. The orbitals with a U have less symmetry than the starting structure, and the atoms were free to follow. An order of f orbitals can distort a crystal far more here than it really does."]}}